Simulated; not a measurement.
{"material": "amorphous Ag₂₅Ge₉Te₆₆", "nominal_atomic_percent": {"Ag": 25.0, "Ge": 9.0, "Te": 66.0}, "how_its_cells_were_made": "The learned potential PET-MAD-S 1.6 cooled 6 melts of about 100 atoms (starting temperature 1000 to 1100 K) at 7.5 to 8.7 K/ps, under 1 GPa and with its pressure corrected to DFT's, to 45% of their starting temperature, and then to 300 K in a few ps. VASP, in r²SCAN+rVV10 without spin, then relaxed each glass's atoms and volume at 0 K. The melts were cooled under a load, which was chosen to bring six trial glasses near their measured densities. So fast a quench leaves more disorder than a real glass has, and the composition may really crystallise or unmix.", "cell": "Number 2 of 6. One cell's values scatter about the glass's.", "atoms_in_the_cell": {"Ag": 26, "Ge": 9, "Te": 68}, "structure": {"method": "A learned potential's quench, last relaxed in r²SCAN+rVV10 by our DFT code.", "cubic_cell_side_angstrom": 14.57, "positions_angstrom": {"Ag": [[9.26, 14.5, 9.94], [11.87, 7.17, 12.43], [7.19, 1.46, 2.21], [2.94, 2.07, 4.7], [8.46, 10.26, 7.05], [9.54, 7.74, 8.29], [4.17, 12.44, 8.14], [0.63, 13.2, 2.41], [4.68, 0.8, 11.22], [7.66, 3.54, 6.34], [13.7, 10.69, 3.02], [7.78, 8.37, 10.91], [13.97, 6.33, 1.48], [9.09, 7.42, 0.16], [7.33, 9.82, 4.25], [13.43, 9.61, 12.57], [0.37, 1.09, 9.13], [2.79, 8.36, 7.25], [2.47, 5.65, 6.25], [12.97, 5.83, 4.09], [5.14, 14.05, 1.97], [9.09, 5.18, 2.08], [5.55, 14.36, 4.78], [9.51, 0.05, 0.89], [0.95, 3.79, 12.37], [0.91, 8.6, 9.64]], "Ge": [[11.31, 1.43, 7.19], [11.19, 3.6, 10.26], [11.84, 12.43, 6.29], [4.12, 3.8, 14.21], [6.79, 1.99, 12.25], [13.74, 4.42, 7.23], [4.64, 7.43, 12.95], [3.75, 10.88, 4.38], [13.41, 2.29, 12.49]], "Te": [[13.51, 11.88, 10.9], [11.64, 12.45, 3.63], [5.07, 4.76, 7.14], [3.5, 6.22, 0.44], [4.14, 9.83, 9.13], [4.18, 2.33, 8.2], [13.53, 14.3, 6.82], [9.57, 12.81, 7.61], [12.47, 1.02, 10.39], [6.51, 0.89, 7.33], [13.69, 4.72, 9.9], [3.39, 8.29, 4.58], [12.24, 8.48, 1.72], [10.57, 7.17, 3.77], [6.57, 5.98, 2.9], [12.56, 7.46, 9.64], [4.42, 10.02, 12.92], [10.13, 9.79, 4.82], [8.83, 0.21, 12.72], [6.66, 8.71, 8.4], [6.42, 13.67, 9.57], [7.09, 8.57, 1.72], [9.1, 2.58, 8.83], [1.29, 8.3, 12.46], [1.39, 12.64, 12.09], [11.57, 1.73, 1.63], [14.38, 6.77, 6.31], [4.6, 13.96, 13.71], [10.84, 3.11, 12.98], [0.34, 10.99, 8.51], [6.55, 7.23, 5.46], [10.96, 10.01, 9.21], [2.5, 14.1, 9.96], [11.59, 3.75, 5.84], [11.09, 5.37, 0.18], [2.91, 14.19, 6.2], [2.51, 9.59, 0.65], [13.05, 0.36, 3.6], [14.38, 6.13, 13.29], [13.77, 0.46, 14.34], [6.67, 3.15, 0.08], [9.28, 10.62, 11.43], [0.91, 8.5, 3.05], [10.82, 9.51, 13.63], [2.68, 0.57, 2.41], [7.58, 4.16, 10.71], [12.84, 10.04, 6.7], [9.43, 0.39, 5.54], [7.11, 6.58, 12.84], [2.25, 1.96, 14.57], [1.07, 2.69, 6.98], [3.57, 3.44, 11.63], [9.93, 6.12, 10.6], [1.49, 12.11, 4.99], [2.56, 4.63, 3.65], [4.43, 11.24, 1.93], [4.5, 6.39, 10.46], [6.81, 12.61, 12.76], [2.08, 6.2, 9.05], [7.74, 13.24, 2.53], [5.89, 2.57, 4.4], [12.11, 12.83, 13.95], [9.0, 6.0, 6.24], [9.49, 2.68, 3.44], [5.82, 11.68, 5.71], [14.5, 11.44, 0.33], [8.13, 11.35, 0.55], [0.01, 4.01, 2.82]]}}, "density": {"method": "The volume that VASP's r²SCAN+rVV10 gave after the learned potential's quench.", "known_error": "It was about 4% under the measured density in 32 chalcogenide glasses and films.", "g_per_cm3": 6.51}, "thermal_conductivity": {"method": "Calculated by the harmonic theory of Allen and Feldman, in r²SCAN+rVV10 without spin, by our plane-wave PAW DFT code. That relaxed the cell's atoms again at its volume, to 0.003 eV/Å, and found its force constants by perturbation theory, at 420 eV and Γ. They were interpolated to 4×4×4 wavevectors. The long-ranged forces of the Born charges are left out in this cell, where the filled and empty levels at that k-point, which may be a defect's, lie within 0.5 eV, and the levels there are smeared by 0.05 eV. A mode's diffusivity sums its couplings to the others by the heat flux, and we gave that sum's delta function a Gaussian's standard deviation of 0.27 meV, which is four spacings of the lower half of the modes. The modes have Bose–Einstein statistics, and the structure is frozen at every temperature. Anharmonicity, the long free paths of sound waves, any electrons' heat and a film's interfaces are left out.", "known_error": "It usually reads low, and it failed its check on changes. For about 35 chalcogenide glasses and films at room temperature, it gave a median of about 0.75 of the measured value, and 0.6 to 1.15 for eight in ten. Most bulk selenides read about 0.7, as did Ge₂Sb₂Te₅, the best-measured film, while one laboratory's films and two Te-rich glasses mostly read high. It followed the changes among bulk Ge–Ga–Se glasses, but among like tellurides it did worse than assuming none. Other temperatures are unchecked, and many such glasses soften or crystallise below 600 K.", "at_300_k_w_per_m_k": 0.176, "along_x_y_and_z_at_300_k_w_per_m_k": [0.164, 0.179, 0.186], "by_temperature_w_per_m_k": {"100 K": 0.166, "150 K": 0.172, "200 K": 0.175, "250 K": 0.176, "300 K": 0.176, "400 K": 0.177, "500 K": 0.177, "600 K": 0.177}}, "run_times": ["r²SCAN+rVV10 relaxation, perturbation theory and Allen–Feldman sums in our DFT code (103 atoms): 4,653 s on 16 vCPUs (AMD EPYC)."]}